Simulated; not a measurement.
{"formula": "Sc4AuGa3", "space_group": "Pmm2", "property": "relaxed structure and formation energy", "method": {"name": "r²SCAN", "program": "our DFT code", "known_error": "On alloys and other crystals with few anions or none in our tests, it missed measured formation enthalpies by 0.05 eV per atom and volumes by 1.5% on average. Its competing phases and elements may have used any of our builds. Put on one zero, their energies agreed within 0.13 meV per atom in nine of ten, but about one magnetic run in fifty ended in another state."}, "notes": ["A learned potential took the relaxation's first steps, and DFT finished it. No distortion of lower symmetry was looked for, except any that an order of spins or orbitals brings, so the crystal may be unstable against one.", "The values with spin–orbit coupling rest on a further run, with no atom moved and the spins started along c. All the others leave it out. In our tests on six compounds, our DFT code and VASP differed by 0.01 eV per atom on average in the coupling's effect on the formation energy.", "The hull is built from a list of measured and predicted phases of these elements, in the same method. Most of those were relaxed by a learned potential and then loosely by DFT, which in a few left the potential's cell as it was.", "In our tests the cohesive energies of 22 transition metals missed by 0.4 eV per atom on average, and a compound carries its elements' errors in proportion.", "The states at the Fermi level are averaged over about 0.1 eV.", "A label such as Sc1 counts that element's sites, in the structure's order.", "The formation energy is relative to hcp Sc (ferromagnetic in r²SCAN, unlike the real metal; the moments lower that metal by about 40 meV per Sc atom), fcc Au and α-Ga."], "caution": "Some of these results are doubtful; see the notes after them.", "structure": {"cell": {"a": 3.624, "b": 4.158, "c": 10.488}, "sites": [["Sc", "1a", 0, 0, 0], ["Sc", "1b", 0, 0.5, 0.2957], ["Sc", "1c", 0.5, 0, 0.5052], ["Sc", "1d", 0.5, 0.5, 0.7921], ["Au", "1a", 0, 0, 0.7307], ["Ga", "1b", 0, 0.5, 0.5634], ["Ga", "1c", 0.5, 0, 0.2257], ["Ga", "1d", 0.5, 0.5, 0.0708]], "relaxed_in": "r²SCAN", "before_relaxation": {"source": "a calculated one from the Alexandria database", "space_group": "Pmm2", "cell": {"a": 3.533, "b": 4.256, "c": 10.61}, "sites": [["Sc", "1a", 0, 0, 0], ["Sc", "1b", 0, 0.5, 0.301], ["Sc", "1c", 0.5, 0, 0.5041], ["Sc", "1d", 0.5, 0.5, 0.7978], ["Au", "1a", 0, 0, 0.7318], ["Ga", "1b", 0, 0.5, 0.5667], ["Ga", "1c", 0.5, 0, 0.2287], ["Ga", "1d", 0.5, 0.5, 0.072]]}}, "values": {"formation_energy_eV_per_atom": -0.711, "energy_above_hull_meV_per_atom": 17, "cohesive_energy_eV_per_atom": 4.22, "band_gap_eV": 0.0, "states_at_fermi_level_per_eV_per_atom": 0.64, "unenhanced_sommerfeld_coefficient_mJ_per_K2_per_mol_of_atoms": 1.51, "density_g_per_cm3": 6.16, "volume_Å3_per_atom": 19.75, "magnetic_order": "ferromagnetic", "kind_of_order_is_decided_in_this_method": false, "net_moment_μB_per_formula_unit": 0.34, "formation_energy_with_spin_orbit_eV_per_atom": -0.724, "band_gap_with_spin_orbit_eV": 0.0, "states_at_fermi_level_with_spin_orbit_per_eV_per_atom": 0.64, "dimensions_of_bonding": 3, "is_polar": true, "nearest_neighbours_Å": {"Ga–Ga": 2.64, "Au–Ga": 2.72, "Sc–Ga": 2.81, "Sc–Au": 2.82}, "neighbours": {"Sc1": "1 Au at 2.82 Å, 6 Ga (4 at 2.86 and 2 at 2.98 Å) and 6 Sc (4 at 3.52 and 2 at 3.62 Å)", "Sc2": "7 Ga (1 at 2.81, 4 at 2.85 and 2 at 2.97 Å) and 6 Sc (4 at 3.53 and 2 at 3.62 Å)", "Sc3": "5 Ga (4 at 2.82 and 1 at 2.93 Å), 2 Au at 2.98 Å and 8 Sc (4 at 3.53, 2 at 3.62 and 2 at 3.66 Å)", "Sc4": "4 Au at 2.83 Å, 3 Ga (1 at 2.92 and 2 at 3.01 Å) and 8 Sc (4 at 3.52, 2 at 3.62 and 2 at 3.66 Å)", "Au": "2 Ga at 2.72 Å and 7 Sc (1 at 2.82, 4 at 2.83 and 2 at 2.98 Å)", "Ga1": "2 Au at 2.72 Å and 7 Sc (1 at 2.81, 4 at 2.82 and 2 at 3.01 Å)", "Ga2 and Ga3": "2 Ga at 2.64 Å and 7 Sc at 2.85 to 2.98 Å"}, "shortest_distances_of_other_pairs_Å": {"Au–Au": 3.62}, "lowest_mixture_of_other_formulas": [{"formula": "ScGa", "space_group": "Cmcm", "share_of_atoms": 0.75, "formation_energy_eV_per_atom": -0.683, "structure_is_from": "the Materials Project"}, {"formula": "ScAu", "space_group": "Cmcm", "share_of_atoms": 0.25, "formation_energy_eV_per_atom": -0.86, "structure_is_by_analogy": true}], "energy_above_that_mixture_meV_per_atom": 17}, "notes_on_the_results": {"notes": ["The ScAu in the mixture lies 5 meV per atom below a measured form, which is in space group Pm-3m (COD 1510291).", "Another structure of this formula, one from Alexandria in space group P4/mmm, lies 23 meV per atom above the crystal.", "The magnetic order is undecided, since the lowest states are too close to rank with confidence. DFT often gives a metal weak moments that the real one lacks, so this one's may not be real."]}, "run_times": {"relaxation_and_ground_state": ["The learned potential PET-MAD, first guess at the structure, which DFT may not use (8 atoms): 13 s on 4 vCPUs (Intel Xeon).", "Our DFT code, r²SCAN single point, 10 runs (8 atoms): from 12 s (210 k-points, light settings) to 33 s (210 k-points, spin-polarised, light settings) on 4 vCPUs (AMD EPYC), summing to 4.5 min.", "Our DFT code, r²SCAN single point, 3 runs (spin-polarised): from 27 s (8 atoms, 560 k-points) to 1.7 min (16 atoms, 100 k-points, light settings) on 16 vCPUs (AMD EPYC), summing to 2.8 min.", "Our DFT code, r²SCAN relaxation (8 atoms, 252 k-points, spin-polarised, 6 steps): 31 s on 16 vCPUs (AMD EPYC).", "Our DFT code, r²SCAN single point with band energies (8 atoms, 560 k-points, bands at 270 k-points, spin-polarised): 37 s on 16 vCPUs (AMD EPYC).", "Our DFT code, r²SCAN single point with density of states (8 atoms, 120 k-points, 960-point k-mesh for the density of states, spin-polarised): 21 s on 16 vCPUs (AMD EPYC).", "Our DFT code, r²SCAN+SOC single point with density of states (8 atoms, 120 k-points, 960-point k-mesh for the density of states): 51 s on 16 vCPUs (AMD EPYC).", "Together these used 1.7 vCPU-hours."]}}